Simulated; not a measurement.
{"formula": "K3NaU2Te6", "space_group": "C2/m", "property": "Bader charges", "method": {"name": "r²SCAN+rVV10, with Bader's analysis of the density", "program": "our DFT code", "known_error": "In our tests on over 100 crystals, our DFT code's and VASP's mean charges of an element differed by 0.01 e in the median, and by about 0.3 e at most, in perchlorates, where our DFT code's match a calculation with all the electrons."}, "notes": ["A Bader charge is not an oxidation state: in a salt it's usually smaller, and in an alloy it also counts how the atoms share the space.", "Our own script averages the atoms' charges, and gives any maximum of the density on a bond between two like atoms of a non-metal or metalloid to those atoms.", "Electrons between the atoms, as in an electride, count as an atom's unless the density has a maximum there.", "The values leave out spin–orbit coupling.", "The remaining notes are on the crystal's structure and ground state.", "A partly filled 5f shell has several states in r²SCAN, and a calculation can end in one that is up to 0.1 eV per atom above the lowest, with another gap and another ranking of the magnetic orders. In our tests, r²SCAN's volumes for metals with moments on uranium ran from 4% too small to 7% too large.", "DFT can miss strong correlation in the 5f bands of uranium, so the real states at the Fermi level may be quite different.", "The ground state's two gaps alone don't show whether spin–orbit coupling has inverted the bands.", "r²SCAN+rVV10 can give a metal moments that are too large, or that the real one lacks, and can choose the wrong order."], "caution": "The crystal's structure or ground state is in some doubt; see the notes after the results.", "values": {"mean_charges_e": {"K": 0.79, "Na": 0.85, "U": 1.79, "Te": -1.13}, "mean_basin_volumes_Å3": {"K": 22.5, "Na": 10.3, "U": 23.1, "Te": 51.2}}, "structure": {"cell": {"a": 7.861, "b": 13.603, "c": 8.481, "beta": 107.91}, "sites": [["K", "2a", 0, 0, 0], ["K", "4g", 0, 0.3414, 0], ["Na", "2d", 0, 0.5, 0.5], ["U", "4h", 0, 0.1675, 0.5], ["Te", "4i", 0.2193, 0, 0.7103], ["Te", "8j", 0.2478, 0.3238, 0.7143]], "relaxed_in": "r²SCAN+rVV10", "starting_structure": "a calculated one from the Alexandria database"}, "ground_state": {"method": "r²SCAN+rVV10", "program": "our DFT code", "energy_above_hull_meV_per_atom": 0, "magnetic_order": "ferromagnetic", "kind_of_order_is_decided_in_this_method": false}, "notes_on_the_results": {"notes": ["The remaining notes are on the crystal's structure and ground state.", "The ground state's moments on uranium are the spins alone, without the orbital moments that spin–orbit coupling brings. The real moments on uranium, and their order, may be quite different, and in many such metals they vanish.", "The magnetic order is undecided, since an order that lay near or below parallel spins in rougher runs has no final run on this structure.", "The gap depends on the magnetic order: on the k-points of the final runs in r²SCAN+rVV10, an order with opposed spins at +11.5 meV per U has a gap of about 0.4 eV, where the given order has none.", "The ground state's bands, in r²SCAN+rVV10, touch or overlap only slightly, and that functional can close a real gap."]}, "run_times": {"this_property": ["Our DFT code, r²SCAN+rVV10 single point with Bader charges (24 atoms, 120 k-points, spin-polarised): 40 min on 32 vCPUs (Intel Xeon)."]}}